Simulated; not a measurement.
{"formula": "CeYS2F2", "space_group": "P4mm", "property": "electric field gradients and quadrupole couplings", "method": {"name": "r²SCAN", "program": "dft", "known_error": "In our tests on 74 crystals, none a known magnet or with a U, 83 quadrupole couplings lay typically 10% from the measured ones, but small ones can be far off, and in four salts with nearly degenerate d orbitals Fe's Mössbauer splittings were mostly 1.6 to 3 times too large."}, "notes": ["The gradients are for atoms at rest. Vzz is the tensor's principal value of largest size. A coupling is the size of eQVzz/h, for the isotope's tabulated quadrupole moment Q (Stone, IAEA, INDC(NDS)-0833, 2021). A site's number counts its element's sites in the structure's order.", "Spin–orbit coupling is left out, which can move the gradients at and beside Ce. In our tests it moved some heavy elements' by next to nothing, and Bi's in Bi₂Se₃ by over half.", "The gradients are those of the magnetic state, whose order, uneven filling of the orbitals or slight distortion can give a site a gradient or an asymmetry that the structure's symmetry forbids. Where it makes a site's atoms differ, the largest is given. An NQR line leaves out the hyperfine field of that order, which would split it.", "The remaining notes are on the crystal's structure and ground state.", "r²SCAN leaves the 4f electron of trivalent Ce at the Fermi level, which can make an insulator a metal. A partly filled 4f shell has several states in r²SCAN, and a calculation can end in one that is up to 0.1 eV per atom above the lowest.", "Without a U, r²SCAN can turn an insulating oxide or halide with moments into a metal.", "r²SCAN can give a metal moments that are too large, or that the real one lacks, and can choose the wrong order."], "caution": "Some of these results are doubtful; see the notes after them.", "structure": {"cell": {"a": 3.883, "c": 6.912}, "sites": [["Ce", "1a", 0, 0, 0], ["Y", "1b", 0.5, 0.5, 0.458], ["S", "1a", 0, 0, 0.5755], ["S", "1b", 0.5, 0.5, 0.8694], ["F", "2c", 0.5, 0, 0.2369]], "relaxed_in": "r²SCAN", "starting_structure": "a calculated one from the Open Quantum Materials Database"}, "values": {"sites": {"Ce": {"Vzz_1e21_V_per_m2": null}, "Y": {"Vzz_1e21_V_per_m2": 2.2, "asymmetry": 0.16}, "S1": {"Vzz_1e21_V_per_m2": -4.16, "asymmetry": 0.03, "Vzz_axis": "along c (towards a neighbouring Ce)", "isotope": "33S", "quadrupole_coupling_size_MHz": 6.98, "highest_NQR_line_MHz": 3.49}, "S2": {"Vzz_1e21_V_per_m2": -0.97, "asymmetry": 0.13, "Vzz_axis": "along c (towards a neighbouring Y)", "isotope": "33S", "quadrupole_coupling_size_MHz": 1.63, "highest_NQR_line_MHz": 0.816}, "F": {"Vzz_1e21_V_per_m2": -2.12, "asymmetry": 0.22}}}, "ground_state": {"method": "r²SCAN", "program": "dft", "energy_above_hull_meV_per_atom": 20, "magnetic_order": "ferromagnetic", "kind_of_order_is_decided_in_this_method": false}, "notes_on_the_results": {"notes": ["In 10²¹ V/m², Vzz comes out as +2.84 (asymmetry 0.30) at Ce. That isn't given as a value, since the f shell may be partly filled, and this calculation can't be relied on for which of its orbitals are filled.", "By Löwdin's projections, S1's p orbital along the axis of Vzz holds 1.64 electrons, and the two across it 1.59 each on average; S2's p orbital along the axis of Vzz holds 1.61 electrons, and the two across it 1.56 each on average. These counts move charge from anions to cations, so they compare only between sites with like neighbours, and to about 0.03 electron. In our tests an imbalance of under 0.2 electron followed the gradient poorly.", "At Y and F, a coarser mesh of k-points may change the gradient by up to a quarter, or by 0.04 × 10²¹ V/m² where it is small.", "The remaining notes are on the crystal's structure and ground state.", "The magnetic order is undecided, since the lowest states are too close to rank with confidence."]}, "run_times": {"this_property": ["r²SCAN single point with electric field gradients, 2 runs (6 atoms, spin-polarised): 42 s (1,792 k-points) and 5.8 min (3,600 k-points) on 16 vCPUs.", "r²SCAN single point (6 atoms, 810 k-points, spin-polarised): 4.4 min on 4 vCPUs (Intel Xeon).", "Together these used 2.0 vCPU-hours."]}}